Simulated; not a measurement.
{"formula": "CaCu6As2", "space_group": "P4/mmm", "property": "electric field gradients and quadrupole couplings", "method": {"name": "r²SCAN", "program": "dft", "known_error": "In our tests on 74 crystals, 83 quadrupole couplings of various elements lay typically 10% from the measured ones, and within 25% four times in five, though small ones can be far off."}, "notes": ["The gradients are for atoms at rest. Vzz is the tensor's principal value of largest size. A coupling is the size of eQVzz/h, for the isotope's tabulated quadrupole moment Q (Stone, IAEA, INDC(NDS)-0833, 2021). A site's number counts its element's sites in the structure's order."], "caution": "Some of these results are doubtful; see the notes after them.", "values": {"sites": {"Ca": {"Vzz_1e21_V_per_m2": 0.15, "asymmetry": 0.0, "isotope": "43Ca", "quadrupole_coupling_size_MHz": 0.143, "highest_NQR_line_MHz": 0.031}, "Cu1": {"Vzz_1e21_V_per_m2": 1.22, "asymmetry": 0.0, "Vzz_axis": "along c", "isotope": "63Cu", "quadrupole_coupling_size_MHz": 6.49, "highest_NQR_line_MHz": 3.24}, "Cu2": {"Vzz_1e21_V_per_m2": 1.14, "asymmetry": 0.0, "Vzz_axis": "along c", "isotope": "63Cu", "quadrupole_coupling_size_MHz": 6.07, "highest_NQR_line_MHz": 3.03}, "Cu3": {"Vzz_1e21_V_per_m2": -1.95, "asymmetry": 0.96, "Vzz_axis": "at right angles to c", "isotope": "63Cu", "quadrupole_coupling_size_MHz": 10.4, "highest_NQR_line_MHz": 5.93}, "As": {"Vzz_1e21_V_per_m2": 15.2, "asymmetry": 0.0, "isotope": "75As", "quadrupole_coupling_size_MHz": 114, "highest_NQR_line_MHz": 57.2}}}, "structure": {"cell": {"a": 3.99, "c": 8.587}, "sites": [["Ca", "1a", 0, 0, 0], ["Cu", "1b", 0, 0, 0.5], ["Cu", "1d", 0.5, 0.5, 0.5], ["Cu", "4i", 0, 0.5, 0.3261], ["As", "2h", 0.5, 0.5, 0.1702]], "relaxed_in": "r²SCAN", "starting_structure": "a calculated one from the Alexandria database"}, "ground_state": {"method": "r²SCAN", "program": "dft", "energy_above_hull_meV_per_atom": 46, "magnetic_order": "none"}, "notes_on_the_results": {"notes": ["By Löwdin's projections, Cu1's d orbitals hold 9.83 electrons, and dxy + dx²−y² − (dxz + dyz)/2 − dz² is −0.01, with z along the axis of Vzz; Cu2's d orbitals hold 9.78 electrons, and dxy + dx²−y² − (dxz + dyz)/2 − dz² is +0.02, with z along the axis of Vzz; Cu3's d orbitals hold 9.77 electrons, and dxy + dx²−y² − (dxz + dyz)/2 − dz² is +0.04, with z along the axis of Vzz. These counts move charge from anions to cations, so they compare only between sites with like neighbours, and to about 0.03 electron. A positive imbalance makes Vzz more positive, but uneven p orbitals, which aren't counted, often outweigh it.", "At Ca and As, a coarser mesh of k-points may change the gradient by up to a quarter, or by 0.04 × 10²¹ V/m² where it is small.", "Where the asymmetry is near 1, Vzz's sign and axis say little."]}, "run_times": {"this_property": ["r²SCAN single point with electric field gradients (9 atoms, 2,890 k-points): 15 s on 16 vCPUs (AMD EPYC).", "r²SCAN single point with electric field gradients (9 atoms, 1,280 k-points): 31 s on 4 vCPUs (AMD EPYC).", "r²SCAN single point (9 atoms, 648 k-points): 30 s on 4 vCPUs (Intel Xeon).", "Together these used 8.1 vCPU-minutes."]}}